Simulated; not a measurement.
{"formula": "BaHgSnS4", "space_group": "Ama2", "property": "band gap", "method": {"name": "HSE06, without phonons or spin–orbit coupling, but for the values that name the coupling", "program": "dft", "known_error": "In our tests on 150 semiconductors to which it gave 1 to 4 eV, HSE06 missed the measured gap by 0.3 eV on average, and was up to about 1 eV too narrow in ionic ones."}, "notes": ["The change that spin–orbit coupling makes to the gap is from HSE06 made self-consistent with it.", "Coordinates of k are in the reciprocal axes of the conventional cell.", "The remaining notes are on the crystal's structure and ground state.", "A measured crystal that otherwise matches it is reported with a distortion to a lower symmetry, which the calculated one lacks."], "values": {"band_gap_eV": 2.92, "gap_type": "indirect, but nearly direct", "valence_top_at": "zone-boundary point k = (0, 1, 0)", "conduction_bottom_at": "Γ", "least_direct_gap_eV": 2.94, "least_direct_gap_at": "Γ", "band_gap_with_spin_orbit_eV": 2.91, "least_direct_gap_with_spin_orbit_eV": 2.93}, "measured": ["Measured: band gap 2.77 eV (powder)."], "structure": {"cell": {"a": 10.829, "b": 10.831, "c": 6.663}, "sites": [["Ba", "4a", 0, 0, 0], ["Hg", "4b", 0.25, 0.1749, 0.45], ["Sn", "4b", 0.25, 0.2875, 0.9853], ["S", "4b", 0.25, 0.0959, 0.7913], ["S", "4b", 0.25, 0.4477, 0.747], ["S", "8c", 0.079, 0.2658, 0.2151]], "relaxed_in": "r²SCAN+rVV10", "starting_structure": "a calculated one from the Materials Project"}, "ground_state": {"method": "r²SCAN+rVV10", "program": "dft", "energy_above_hull_meV_per_atom": 4, "band_gap_eV": 2.3, "band_gap_with_spin_orbit_eV": 2.28, "magnetic_order": "none"}, "run_times": {"this_property": ["HSE06 single point with band energies (14 atoms, 32 k-points, bands at 1 k-point): 42 s on 16 vCPUs (AMD EPYC).", "HSE06 single point (14 atoms, 16 k-points): 16 s on 16 vCPUs (AMD EPYC).", "HSE06+SOC single point (14 atoms, 16 k-points): 92 s on 16 vCPUs (AMD EPYC).", "Together these used 40 vCPU-minutes."]}}